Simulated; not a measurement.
{"step": "Al(N(CH3)2)I2* → AlI2* + N(CH3)2*", "face": "θ-CuAl₂(101)", "about": "Part of a network of reactions for the thermal atomic layer deposition of CuAl2 on itself. The slab was cut from the crystal at rev-vdW-DF2's lattice (a = 6.044, c = 4.870 Å), and is 6.3 Å thick, with its lowest 42% of atoms held and Al and Cu outermost. In rev-vdW-DF2 its surface energy is 20% above that of the lowest face that was tried, (001), at chemical potentials midway between those of the film's equilibria with its two neighbouring solids. In rev-vdW-DF2's tests of this slab with Cl, CO and an adatom, a finer k-mesh than the energies' moved an energy of adsorption by up to 0.03 eV (2.5%), a wider cell (where the site was the same) by 0.01 eV (1.1%), and more held layers by 0.11 eV (10.4%), where the percentages are of those energies' mean size. By rev-vdW-DF2's static energies this ending would take up more Al even at the film's Al-poor limit, so a lone fragment here binds to a face that would probably be partly covered. The film is taken to be this form of the crystal, though it may grow in another, or be amorphous.", "method": "Plane-wave PAW DFT in our DFT code. rev-vdW-DF2 made the structures and vibrations, from starts that learned potentials proposed, and r²SCAN+rVV10, optB88-vdW and RPBE are single points on those structures. optB88-vdW is close kin to rev-vdW-DF2, so their agreement shows little, and RPBE has no dispersion, so it binds large fragments too weakly. A star marks what is adsorbed. Each fragment is alone in its cell on a clean face, where a film that grows is crowded and rough. Energies are electronic, with no zero-point energy unless they say so. The slab is Al48Cu24, with its lowest 30 atoms held, in a cell of 1.41 nm² by 22.5 Å, with a dipole correction. Its k-mesh is 2×2 shifted for structures and 3×3 shifted for energies, which are extrapolated from a Gaussian smearing of 0.2 eV. Each energy had a search for lower electronic states. rev-vdW-DF2's also tested for a magnet, and the other methods have spin only where it found one. Wavenumbers are with the slab held still, so by the reduced mass the stretch of a bond to one of its atoms is too low, by up to about half where that atom is much the lighter. Reactants and products are each at their lowest found, and apart, from runs that aren't among those timed here. Free molecules and solids were relaxed in rev-vdW-DF2 too, in cells and meshes of their own, and each method has one cutoff for them and the slab. Atoms count as bonded within 1.22 times the sum of their covalent radii plus 0.1 Å, and hollows of different stacking aren't told apart.", "search": "The learned potential PET-MAD began 18 scans and 40 guesses with the bonds half made, and refined the lowest, which it also tried at 24 other places. Another learned potential climbed from 32 copies of the lowest tops. DFT tried 2 of the lowest paths, and a lower one may exist. Moves between sites and conformers are taken to be faster than the step. One calculator jumped between all these structures, which is the likely cause of any warning on its trajectory's energy.", "known_errors": ["Against 15 barriers of small molecules on Ru, Rh, Ir and NiAl, derived from measurements (three are those of functionals that match molecular beams, one of them RPBE), the mean absolute error was 0.41 eV (46% of the mean size) in rev-vdW-DF2, 0.50 (55%) in r²SCAN+rVV10, 0.35 (39%) in optB88-vdW and 0.16 (18%) in RPBE. On average rev-vdW-DF2 put the 7 from the gas 0.56 eV (77%) too low, the 5 splittings on the surface 0.29 eV (31%) too low and the 3 recombinations 0.28 eV (22%) too high. In rev-vdW-DF2, 29 differences between them of over 0.2 eV (0.87 on average) were 58% off, and 86% had the right sign. So rev-vdW-DF2 missed our pass mark (0.2 eV and 25%, with differences under 50% off and 85% right in sign). RPBE met it. Trends between faces are barely tested. No measured case had a halogen, a precursor or a large ligand, or was on Mo or a silicide.", "In all 26 whole reactions that were checked against tabulated enthalpies (of metal halides, carbonyls and RuO₄), all four methods put the way from the gaseous precursor to the film too far uphill, by a mean 1.6 to 1.9 eV a molecule (47% to 57% of the mean size). Their spread doesn't show this error, and how it's shared among the steps is unknown.", "A random 162 steps were searched again on PET-MAD alone, about three times as hard and from another seed. In rev-vdW-DF2 its top was over 0.1 eV lower (about 14% of a typical barrier) in 24, and that much higher in 11. Only 10 of the lower ones were converged saddles that lead to the products, and those were at most 0.5 eV lower.", "As a test of the program alone, VASP made r²SCAN+rVV10 single points on the same structures for 1099 steps of smaller fragments without spin. Its barriers differed from our DFT code's by a mean 0.004 eV (0.6% of their mean size), and by at most 0.03."], "outcome": "The top is a saddle that was converged on DFT's forces, with a negative curvature along its mode. DFT relaxations from its two sides gave the structures before and after it. Those could stop at 0.05 eV/Å, so either may be a shelf and no true minimum.", "top_above_the_reactants_eV": {"rev-vdW-DF2": 0.63, "r²SCAN+rVV10": 0.64, "optB88-vdW": 0.62, "RPBE": 0.53, "range": "0.11 eV, 18% of their mean size (0.02 eV without RPBE)"}, "top_above_the_free_molecule_eV": {"rev-vdW-DF2": -1.68, "r²SCAN+rVV10": -1.93, "optB88-vdW": -1.76, "RPBE": -0.42, "range": "1.51 eV, 104% of their mean size (0.25 eV without RPBE)", "signs": "agree"}, "reaction_energy_eV": {"rev-vdW-DF2": 0.4, "r²SCAN+rVV10": 0.37, "optB88-vdW": 0.45, "RPBE": 0.21, "range": "0.24 eV, 67% of their mean size (0.08 eV without RPBE)", "signs": "agree"}, "rates": {"about": "By transition-state theory, at kT/h over the highest in free energy of the top and the two sides, with no tunnelling, diffusion or count of equivalent paths. Where two fragments meet, a constant is per site, and is to be multiplied by both coverages. The adsorbate's atoms vibrate harmonically on a rigid slab, with imaginary modes and those under 50 cm⁻¹ raised to that, which understates the entropy of what is loosely bound.", "°C": [200, 300, 400], "forward": {"rev-vdW-DF2_zero_point_change_to_the_top_eV": -0.04, "rev-vdW-DF2_prefactor_over_the_top_at_300_°C_per_s": "1.9e+13", "log10_rate_constant_per_s": {"rev-vdW-DF2": [7.0, 8.1, 8.9], "r²SCAN+rVV10": [6.8, 8.0, 8.8], "optB88-vdW": [7.1, 8.2, 9.0], "RPBE": [8.1, 9.0, 9.7], "range": [1.3, 1.0, 0.9], "range_without_RPBE": [0.3, 0.2, 0.2]}}, "backward": {"rev-vdW-DF2_zero_point_change_to_the_top_eV": -0.02, "rev-vdW-DF2_prefactor_over_the_top_at_300_°C_per_s": "8.3e+12", "log10_rate_constant_per_s": {"rev-vdW-DF2": [10.7, 11.1, 11.4], "r²SCAN+rVV10": [10.2, 10.7, 11.0], "optB88-vdW": [11.4, 11.7, 11.9], "RPBE": [9.7, 10.3, 10.7], "range": [1.7, 1.4, 1.2], "range_without_RPBE": [1.2, 1.0, 0.9]}}, "from_the_gas": {"about": "Of an ideal gas that is trapped at every collision, and then either leaves or takes this step, on 15 sites a nm².", "collisions_per_site_and_s_at_10_Pa": [4500.0, 4100.0, 3800.0], "log10_chance_per_collision": {"rev-vdW-DF2": [0.0, 0.0, 0.0], "r²SCAN+rVV10": [0.0, 0.0, 0.0], "optB88-vdW": [0.0, 0.0, 0.0], "RPBE": [-1.2, -1.8, -2.2], "range": [1.2, 1.8, 2.2], "range_without_RPBE": [0.0, 0.0, 0.0]}}}, "in_rev-vdW-DF2": {"apart": {"Al(N(CH3)2)I2*": "Al to 1 Al and 1 Cu; N to 1 Al", "AlI2*": "Al to 1 Al and 1 Cu; I to 1 Al", "N(CH3)2*": "N to 1 Al and 1 Cu"}, "along_the_path": {"before": {"eV_against_the_top_on_the_structures_mesh": -0.65, "parting_Al1–N6_Å": 2.01, "bonded": "Al to 1 Al and 1 Cu; N to 1 Al"}, "top": {"eV_against_the_top_on_the_structures_mesh": 0.0, "parting_Al1–N6_Å": 3.11, "bonded": "Al to 2 Al and 1 Cu; N to 1 Al"}, "after": {"eV_against_the_top_on_the_structures_mesh": -0.38, "parting_Al1–N6_Å": 4.28, "bonded": "Al to 1 Al and 1 Cu; N to 1 Al and 1 Cu; I to 1 Al"}}, "at_the_top": {"bonds_to_the_slab_Å": {"Al1–Cu(s)": [2.31], "Al1–Al(s)": [3.06, 3.1], "N6–Al(s)": [1.85]}, "own_bonds_Å": {"C2–N6": 1.46, "N6–C7": 1.46, "Al1–I11": 2.53, "Al1–I12": 2.55}, "bader_charge_e": -0.4, "bader_charges_e": {"Al1": 1.74, "C2": 0.33, "N6": -1.39, "C7": 0.32, "I11": -0.7, "I12": -0.69}, "work_function_eV": {"clean": 4.6, "with_it": 4.77}, "d_band_centre_of_the_bonded_atoms_when_clean_eV": -3.3, "largest_move_of_a_slab_atom_Å": 0.12, "wavenumbers_cm-1": "161i 11 22 23 43 44 69 96 114 125 184 199 242 256 266 333 364 492 926 1037 1066 1110 1128 1227 1392 1408 1413 1419 1437 1455 2873 2879 2925 2932 2970 2981", "structure_Å": "Al1 0.00 0.00 1.89; C2 1.34 -3.42 2.48; H3 1.03 -3.05 3.47; H4 0.43 -3.77 1.95; H5 2.00 -4.29 2.64; N6 2.00 -2.37 1.71; C7 3.21 -1.89 2.39; H8 2.97 -1.48 3.38; H9 3.69 -1.08 1.81; H10 3.95 -2.70 2.52; I11 1.44 1.42 3.40; I12 -1.87 -1.29 3.05; Cu(s) 0.02 -0.06 -0.42; Al(s) -1.38 1.96 0.00; Al(s) 1.57 -1.87 -0.01"}}, "notes": ["No barrier was sought between the gas and its adsorbed state."], "run_times": ["a search for a fragment's poses with the learned potential PET-MAD (84 atoms): 675 s on 16 vCPUs (Intel Xeon).", "a search for a step's saddles with the learned potential PET-MAD (84 atoms): 654 s on 16 vCPUs (AMD EPYC).", "rev-vdW-DF2 search for a saddle and its ends in our DFT code, with the learned potential PET-MAD choosing the steps (84 atoms): 534 s on 16 vCPUs (AMD EPYC).", "rev-vdW-DF2 relaxation of a slab in our DFT code (72 atoms): 53 s on 16 vCPUs (Intel Xeon).", "rev-vdW-DF2 single point on a slab in our DFT code, with a search for lower electronic states, 3 runs (72 to 84 atoms): 18 to 276 s each on 16 vCPUs (AMD EPYC, Intel Xeon).", "r²SCAN+rVV10 single point on a slab in our DFT code, with a search for lower electronic states, 2 runs (72 to 84 atoms): 152 to 284 s each on 16 vCPUs (Intel Xeon).", "optB88-vdW single point on a slab in our DFT code, with a search for lower electronic states, 2 runs (72 to 84 atoms): 28 to 44 s each on 16 vCPUs (AMD EPYC).", "RPBE single point on a slab in our DFT code, with a search for lower electronic states, 2 runs (72 to 84 atoms): 21 to 73 s each on 16 vCPUs (AMD EPYC).", "searches for saddles and their ends with a learned potential, and not DFT (84 atoms): 26 s on one shared H100.", "rev-vdW-DF2 force constants of an adsorbate by finite differences in our DFT code, 2 runs (84 atoms): 576 to 715 s each on 16 vCPUs (AMD EPYC, Intel Xeon)."]}